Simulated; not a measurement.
{"material": "Mo₀.₇₅W₀.₂₅Te₂ on MoS₂", "family": "stacked monolayers of transition-metal dichalcogenides", "design": {"first": "MoS2", "second": "Mo0.75W0.25Te2"}, "what": "The band offsets of one monolayer on another. The barrier for an electron is the second sheet's conduction edge less the first's, and for a hole the first's valence edge less the second's. Where a sheet's two faces are of different elements, the one named last faces the other sheet. A polar sheet's free structure may be given either way up. No sheet's stability was tested. Structures are Cartesian, in Å.", "method": "Each free sheet is relaxed in r²SCAN+rVV10 within its structure type, after a rough relaxation in PBEsol. Its band edges against the vacuum are HSE06's, with r²SCAN's shift by spin–orbit coupling. A slightly strained common cell, relaxed in r²SCAN+rVV10, adds the dipole that joining makes. It stands for a twisted or incommensurate stack, on which the spacing and binding depend. The sheets' mixing of states and screening of each other are left out, as are excitons, and an alloy is one ordered cell. All is in VASP, without spin polarisation.", "check_against_measurements": {"summary": "Five measured barriers for electrons, all between dichalcogenides of Mo, W or Pt, were missed by 0.07 eV on average, and the difference between two that share a sheet by 0.13 eV, against 0.29 for predicting no change. Three are differences of excitons' energies that neglect their binding, so are probably too small (Baranowski 2017, Catanzaro 2023, Zhao 2024), one is converted from a valence offset (Li 2021, with Goryca 2019's gaps), and the only one from tunnelling spectra was missed by 0.26 eV (Zhang 2025). No polar sheet, no sheet of Zr, Hf or Pd, and no gap or binding energy was checked.", "properties": {"barrier for electrons": {"bar": "missed, with only five measured junctions and four independent changes, where it asks for six of each (their error in a change was 0.13 eV, against 0.29 for predicting none)", "least_change_taken_as_resolved": "0.3 eV"}}, "failed": {"barrier for holes": "an error in a change of 1.12 eV, against a bar of 0.35 and 1.07 for predicting no change, mostly through three doubtful measurements among nine"}}, "warnings": ["The telluride alloy is in its prismatic form. Grown crystals with over about 8% of W are distorted semimetals instead (Rhodes et al., arXiv:1610.02480)."], "first": {"name": "MoS2", "formula": "MoS2", "structure_type": "trigonal prisms, like MoS₂", "edges_against_the_facing_vacuum_eV": {"r2SCAN": {"valence": -6.111, "conduction": -4.344}, "HSE06": {"valence": -6.361, "conduction": -4.207}, "HSE06_with_spin_orbit_shift": {"valence": -6.286, "conduction": -4.212}}, "edges_in_this_cell's_zone": ["K", "K"], "gap_eV": 2.074, "least_direct_gap_eV": 2.074, "vacuum_rise_from_far_to_facing_side_eV": 0.0, "before_relaxing": {"symbols": ["S", "Mo", "S"], "cell": [[3.1571, 0.0, 0.0], [-1.57855, 2.734129, 0.0], [0.0, 0.0, 17.153204]], "positions": [[-0.0, 1.822753, 7.0], [0.0, 0.0, 8.576602], [-0.0, 1.822753, 10.153204]]}, "relaxed": {"symbols": ["S", "Mo", "S"], "cell": [[3.174149, 0.0, 0.0], [-1.587075, 2.748894, 0.0], [0.0, 0.0, 17.111484]], "positions": [[-0.0, 1.832596, 7.0], [-0.0, 0.0, 8.555742], [-0.0, 1.832596, 10.111484]]}}, "second": {"name": "Mo0.75W0.25Te2", "formula": "Mo3WTe8", "structure_type": "trigonal prisms, with the metals ordered in a 2×2 cell", "edges_against_the_facing_vacuum_eV": {"r2SCAN": {"valence": -4.986, "conduction": -3.826}, "HSE06": {"valence": -5.167, "conduction": -3.675}, "HSE06_with_spin_orbit_shift": {"valence": -5.002, "conduction": -3.675}}, "edges_in_this_cell's_zone": ["K", "K"], "gap_eV": 1.328, "least_direct_gap_eV": 1.328, "vacuum_rise_from_far_to_facing_side_eV": 0.0, "before_relaxing": {"symbols": ["Te", "Mo", "Te", "Te", "Mo", "Te", "Te", "Mo", "Te", "Te", "W", "Te"], "cell": [[7.1788, 0.0, 0.0], [-3.5894, 6.217023, 0.0], [0.0, 0.0, 17.58497]], "positions": [[0.0, 2.072341, 7.0], [0.0, 0.0, 8.792485], [0.0, 2.072341, 10.58497], [-1.7947, 5.180853, 7.0], [-1.7947, 3.108512, 8.792485], [-1.7947, 5.180853, 10.58497], [3.5894, 2.072341, 7.0], [3.5894, 0.0, 8.792485], [3.5894, 2.072341, 10.58497], [1.7947, 5.180853, 7.0], [1.7947, 3.108512, 8.792485], [1.7947, 5.180853, 10.58497]]}, "relaxed": {"symbols": ["Te", "Mo", "Te", "Te", "Mo", "Te", "Te", "Mo", "Te", "Te", "W", "Te"], "cell": [[7.085791, 0.0, 0.0], [-3.542896, 6.136475, 0.0], [0.0, 0.0, 17.594649]], "positions": [[-0.000804, 2.045028, 7.001864], [-3.540286, 6.134969, 8.797324], [-0.000804, 2.045028, 10.592785], [-1.771448, 5.113729, 7.0], [-1.771448, 3.071251, 8.797324], [-1.771448, 5.113729, 10.594649], [3.543699, 2.045028, 7.001864], [-0.00261, 6.134969, 8.797324], [3.543699, 2.045028, 10.592785], [1.771448, 5.114657, 7.001864], [1.771448, 3.068238, 8.797324], [1.771448, 5.114657, 10.592785]]}}, "alignment": "type II, with electrons in MoS₂ and holes in Mo₀.₇₅W₀.₂₅Te₂, 0.89 eV apart", "barriers_from_first_into_second_eV": {"electron": 0.436, "hole": -1.183}, "stack": {"principal_strains": [[-0.0165, -0.0165], [0.0174, 0.0174]], "spacing_A": 3.636, "rigid_binding_meV_per_A2": 17.56, "rise_of_second_sheet_by_the_dipole_eV": -0.101, "before_relaxing": {"symbols": ["S", "Mo", "S", "S", "Mo", "S", "S", "Mo", "S", "S", "Mo", "S", "S", "Mo", "S", "S", "Mo", "S", "S", "Mo", "S", "S", "Mo", "S", "S", "Mo", "S", "S", "Mo", "S", "S", "Mo", "S", "S", "Mo", "S", "S", "Mo", "S", "S", "Mo", "S", "S", "Mo", "S", "S", "Mo", "S", "Te", "Mo", "Te", "Te", "Mo", "Te", "Te", "Mo", "Te", "Te", "W", "Te", "Te", "Mo", "Te", "Te", "Mo", "Te", "Te", "Mo", "Te", "Te", "W", "Te", "Te", "Mo", "Te", "Te", "Mo", "Te", "Te", "Mo", "Te", "Te", "W", "Te"], "cell": [[12.48657, 0.0, 0.0], [-6.243286, 10.813688, 0.0], [0.0, 0.0, 24.198133]], "positions": [[0.0, 1.802281, 7.0], [0.0, 0.0, 8.555742], [0.0, 1.802281, 10.111484], [-1.560821, 4.505703, 7.0], [-1.560822, 2.703422, 8.555742], [-1.560821, 4.505703, 10.111484], [-3.121643, 7.209125, 7.0], [-3.121643, 5.406844, 8.555742], [-3.121643, 7.209125, 10.111484], [-4.682464, 9.912547, 7.0], [-4.682465, 8.110266, 8.555742], [-4.682464, 9.912547, 10.111484], [3.121643, 1.802281, 7.0], [3.121642, 0.0, 8.555742], [3.121643, 1.802281, 10.111484], [1.560821, 4.505703, 7.0], [1.560821, 2.703422, 8.555742], [1.560821, 4.505703, 10.111484], [-0.0, 7.209125, 7.0], [-1e-06, 5.406844, 8.555742], [-0.0, 7.209125, 10.111484], [-1.560822, 9.912547, 7.0], [-1.560822, 8.110266, 8.555742], [-1.560822, 9.912547, 10.111484], [6.243285, 1.802281, 7.0], [6.243285, 0.0, 8.555742], [6.243285, 1.802281, 10.111484], [4.682463, 4.505703, 7.0], [4.682463, 2.703422, 8.555742], [4.682463, 4.505703, 10.111484], [3.121642, 7.209125, 7.0], [3.121642, 5.406844, 8.555742], [3.121642, 7.209125, 10.111484], [1.56082, 9.912547, 7.0], [1.56082, 8.110266, 8.555742], [1.56082, 9.912547, 10.111484], [9.364927, 1.802281, 7.0], [9.364927, 0.0, 8.555742], [9.364927, 1.802281, 10.111484], [7.804106, 4.505703, 7.0], [7.804106, 2.703422, 8.555742], [7.804106, 4.505703, 10.111484], [6.243284, 7.209125, 7.0], [6.243284, 5.406844, 8.555742], [6.243284, 7.209125, 10.111484], [4.682463, 9.912547, 7.0], [4.682463, 8.110266, 8.555742], [4.682463, 9.912547, 10.111484], [5.513681, 1.972281, 17.196269], [0.308466, 7.38178, 15.400809], [5.513681, 1.972281, 13.605348], [-0.730549, 9.181407, 17.198133], [0.308466, 10.981032, 15.400809], [-0.730549, 9.181407, 13.603484], [2.390622, 3.77538, 17.196269], [-2.808578, 9.181406, 15.400809], [2.390622, 3.77538, 13.605348], [-3.852664, 10.98287, 17.196269], [3.431642, 1.972281, 15.400809], [-3.852664, 10.98287, 13.605348], [-0.729604, 5.576843, 17.196269], [0.308466, 0.172655, 15.400809], [-0.729604, 5.576843, 13.605348], [-0.730548, 1.972281, 17.198133], [0.308467, 3.771907, 15.400809], [-0.730548, 1.972281, 13.603484], [-3.852663, 7.379942, 17.196269], [9.677992, 1.972281, 15.400809], [-3.852663, 7.379942, 13.605348], [8.633907, 3.773745, 17.196269], [-2.811644, 5.576844, 15.400809], [8.633907, 3.773745, 13.605348], [5.51368, 9.181406, 17.196269], [6.551751, 3.777217, 15.400809], [5.51368, 9.181406, 13.605348], [5.512737, 5.576844, 17.198133], [6.551751, 7.37647, 15.400809], [5.512737, 5.576844, 13.603484], [8.633908, 0.170817, 17.196269], [3.434707, 5.576843, 15.400809], [8.633908, 0.170817, 13.605348], [2.390622, 7.378308, 17.196269], [3.431641, 9.181406, 15.400809], [2.390622, 7.378308, 13.605348]]}, "relaxed": {"symbols": ["S", "Mo", "S", "S", "Mo", "S", "S", "Mo", "S", "S", "Mo", "S", "S", "Mo", "S", "S", "Mo", "S", "S", "Mo", "S", "S", "Mo", "S", "S", "Mo", "S", "S", "Mo", "S", "S", "Mo", "S", "S", "Mo", "S", "S", "Mo", "S", "S", "Mo", "S", "S", "Mo", "S", "S", "Mo", "S", "Te", "Mo", "Te", "Te", "Mo", "Te", "Te", "Mo", "Te", "Te", "W", "Te", "Te", "Mo", "Te", "Te", "Mo", "Te", "Te", "Mo", "Te", "Te", "W", "Te", "Te", "Mo", "Te", "Te", "Mo", "Te", "Te", "Mo", "Te", "Te", "W", "Te"], "cell": [[12.48657, 0.0, 0.0], [-6.243286, 10.813688, 0.0], [0.0, 0.0, 24.337008]], "positions": [[0.000624, 1.803097, 7.0], [-0.000325, -0.000762, 8.572676], [0.004634, 1.801106, 10.142938], [-1.560178, 4.504708, 7.000626], [10.926819, 2.702548, 8.5744], [-1.56285, 4.502892, 10.149858], [-3.121001, 7.209949, 7.000054], [-3.121966, 5.406047, 8.572719], [-3.117004, 7.207956, 10.143012], [-4.681831, 9.911555, 7.000589], [7.80514, 8.109411, 8.574365], [-4.684467, 9.909792, 10.149687], [3.121946, 1.802469, 7.001244], [3.119923, 0.000523, 8.574702], [3.122984, 1.802968, 10.15399], [1.559378, 4.505565, 7.000389], [1.562061, 2.704332, 8.57398], [1.55704, 4.509107, 10.147181], [0.000295, 7.209316, 7.001252], [-0.001739, 5.40737, 8.574759], [0.001367, 7.209838, 10.153952], [-1.562256, 9.912397, 7.000379], [-1.559554, 8.111241, 8.574052], [-1.564539, 9.915979, 10.147318], [6.243936, 1.803088, 7.000032], [6.242957, -0.000812, 8.572715], [6.247855, 1.801095, 10.142915], [4.68312, 4.504732, 7.00059], [4.683497, 2.702582, 8.574343], [4.680435, 4.502873, 10.149807], [3.122281, 7.209943, 7.000038], [3.121336, 5.406042, 8.572695], [3.126248, 7.207938, 10.142983], [1.561461, 9.911555, 7.000613], [1.561857, 8.1094, 8.574396], [1.558797, 9.909766, 10.149832], [9.365239, 1.802484, 7.001254], [9.363178, 0.000529, 8.574748], [9.366291, 1.802922, 10.153941], [7.802648, 4.505567, 7.000426], [7.805369, 2.704354, 8.574031], [7.800414, 4.509139, 10.147379], [6.243596, 7.209299, 7.001253], [6.241527, 5.407362, 8.574793], [6.244598, 7.209828, 10.15396], [4.681016, 9.912402, 7.000408], [4.683739, 8.111204, 8.574031], [4.678768, 9.915965, 10.147369], [5.51297, 1.97237, 17.334335], [0.30726, 7.382295, 15.563054], [5.506695, 1.973322, 13.78823], [-0.730889, 9.18195, 17.336857], [6.551732, 0.166091, 15.558908], [-0.727225, 9.177322, 13.782321], [2.390754, 3.775084, 17.334218], [-2.807312, 9.181972, 15.559138], [2.394395, 3.770394, 13.784809], [2.390558, 0.169729, 17.334251], [3.430448, 1.972066, 15.56282], [2.393679, 0.172913, 13.782963], [-0.73115, 5.576546, 17.334306], [0.308387, 0.173281, 15.558835], [-0.728262, 5.579706, 13.782872], [-0.730138, 1.972356, 17.337008], [0.308131, 3.771635, 15.559137], [-0.736379, 1.97331, 13.785637], [-3.851626, 7.379117, 17.334395], [9.678372, 1.97185, 15.563031], [-3.857831, 7.379915, 13.788182], [8.634277, 3.775511, 17.333928], [-2.810467, 5.577446, 15.558568], [8.637932, 3.770997, 13.785046], [5.512044, 9.181931, 17.334023], [6.551386, 3.778778, 15.559156], [5.515558, 9.17725, 13.785031], [5.512274, 5.576464, 17.336896], [6.550533, 7.375039, 15.563049], [5.515209, 5.579635, 13.780258], [8.633909, 0.16945, 17.3342], [3.436253, 5.576577, 15.558897], [8.63702, 0.172495, 13.78296], [2.391586, 7.379311, 17.334434], [3.431359, 9.181575, 15.558785], [2.385384, 7.380339, 13.788124]]}}, "run_times": ["r²SCAN+rVV10 relaxation of a free sheet in VASP, on 10×10 k-points (3 atoms): 214 s on 16 vCPUs (AMD EPYC).", "r²SCAN and HSE06 bands of a free sheet in VASP, on 18×18 k-points (3 atoms): 207 s on 16 vCPUs (AMD EPYC).", "r²SCAN bands of a free sheet with spin–orbit coupling in VASP, on 36×36 k-points (3 atoms): 238 s on 16 vCPUs (AMD EPYC).", "r²SCAN+rVV10 relaxation of a free sheet in VASP, on 5×5 k-points (12 atoms): 1,678 s on 16 vCPUs (AMD EPYC).", "r²SCAN and HSE06 bands of a free sheet in VASP, on 6×6 k-points (12 atoms): 240 s on 60 vCPUs (AMD EPYC).", "r²SCAN bands of a free sheet with spin–orbit coupling in VASP, on 6×6 k-points (12 atoms): 184 s on 60 vCPUs (Intel Xeon).", "r²SCAN+rVV10 search for the stack's spacing in VASP, on 2×2 k-points (84 atoms): 2,067 s on 60 vCPUs (AMD EPYC).", "r²SCAN+rVV10 relaxation of the stack in VASP, on 2×2 k-points (84 atoms): 2,073 s on 60 vCPUs (AMD EPYC).", "r²SCAN+rVV10 energy and dipole of the stack in VASP, on 2×2 k-points (84 atoms): 687 s on 60 vCPUs (Intel Xeon).", "r²SCAN+rVV10 energy and dipole of the stack's lower sheet in VASP, on 2×2 k-points (48 atoms): 741 s on 60 vCPUs (AMD EPYC).", "r²SCAN+rVV10 energy and dipole of the stack's upper sheet in VASP, on 2×2 k-points (36 atoms): 577 s on 60 vCPUs (AMD EPYC)."]}